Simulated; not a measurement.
{"formula": "La4BBrCl4", "space_group": "C2/m", "property": "relaxed structure and formation energy", "method": {"name": "r²SCAN+rVV10", "program": "dft"}, "notes": ["The hull is built from a list of measured and predicted phases of these elements, in the same method. Most of those were relaxed by a learned potential and then loosely by DFT, which in a few left the potential's cell as it was.", "The states at the Fermi level are averaged over about 0.1 eV.", "A label such as La1 counts that element's sites, in the structure's order.", "Our list of phases has no other structure of this formula, so none was compared."], "values": {"formation_energy_eV_per_atom": -1.935, "energy_above_hull_meV_per_atom": 39, "cohesive_energy_eV_per_atom": 4.93, "band_gap_eV": 0.0, "states_at_fermi_level_per_eV_per_atom": 0.46, "unenhanced_sommerfeld_coefficient_mJ_per_K2_per_mol_of_atoms": 1.09, "density_g_per_cm3": 4.36, "volume_Å3_per_atom": 29.98, "magnetic_order": "none", "dimensions_of_bonding": 3, "is_polar": false, "nearest_neighbours_Å": {"La–B": 2.68, "La–Cl": 2.89, "La–Br": 3.16}, "neighbours": {"La1": "1 B at 2.68 Å and 5 Cl (2 at 2.89, 2 at 2.97 and 1 at 3.11 Å) [LaBCl₅ octahedron, angles 76 to 96°]", "La2": "2 B at 2.77 Å, 2 Cl at 2.94 and 2.96 Å, 2 Br at 3.16 Å and 1 La at 3.69 Å [LaB₂Cl₂Br₂ octahedron, angles 82 to 97°]", "B": "6 La (2 at 2.68 and 4 at 2.77 Å)", "Br": "4 La at 3.16 Å", "Cl1": "4 La (1 at 2.96, 2 at 2.97 and 1 at 3.11 Å)", "Cl2": "3 La (2 at 2.89 and 1 at 2.94 Å)"}, "lowest_mixture_of_other_formulas": [{"formula": "LaCl", "space_group": "P6_3/mmc", "share_of_atoms": 0.525, "formation_energy_eV_per_atom": -1.954, "structure_is_by_analogy": true}, {"formula": "La4B4Br5", "space_group": "C2/m", "share_of_atoms": 0.26, "formation_energy_eV_per_atom": -1.539, "structure_is_from": "the Materials Project"}, {"formula": "LaCl3", "space_group": "P6_3/m", "share_of_atoms": 0.15, "formation_energy_eV_per_atom": -2.871, "structure_is_from": "the Materials Project"}, {"formula": "La4B4Cl5", "space_group": "C2/m", "share_of_atoms": 0.065, "formation_energy_eV_per_atom": -1.806, "structure_is_from": "the Materials Project"}], "energy_above_that_mixture_meV_per_atom": 39}, "structure": {"cell": {"a": 18.158, "b": 4.132, "c": 8.462, "beta": 109.19}, "sites": [["La", "4i", 0.156, 0, 0.1028], ["La", "4i", 0.5037, 0, 0.2204], ["B", "2a", 0, 0, 0], ["Br", "2c", 0, 0, 0.5], ["Cl", "4i", 0.3321, 0, 0.1399], ["Cl", "4i", 0.3251, 0, 0.6478]], "relaxed_in": "r²SCAN+rVV10", "before_relaxation": {"source": "a calculated one from the Open Quantum Materials Database", "space_group": "C2/m", "cell": {"a": 18.316, "b": 4.143, "c": 8.608, "beta": 105.4}, "sites": [["La", "4i", 0.1514, 0, 0.094], ["La", "4i", 0.4983, 0, 0.2146], ["B", "2a", 0, 0, 0], ["Br", "2c", 0, 0, 0.5], ["Cl", "4i", 0.3294, 0, 0.1385], ["Cl", "4i", 0.3352, 0, 0.6664]]}}, "notes_on_the_results": {"notes": ["DFT reaches this structure both by itself and after a learned potential has taken the relaxation's first steps. No distortion of lower symmetry was looked for, except any that an order of spins or orbitals brings, so the crystal may be unstable against one.", "Through its 5 Cl, La1 shares edges with 4 La, and corners with 5 La (La–Cl–La 81 to 173°). Through its 2 Br and 2 Cl, La2 shares an edge with 1 La, and corners with 9 La (La–Cl/Br–La 81 to 180°). That count leaves out B.", "The formation energy is relative to double hcp La, α-rhombohedral B, solid Br₂ and Cl₂ molecules.", "No lower state came from starting with parallel spins. The first, coarse run had moments, which died in the relaxation."], "on_the_method": {"known_error": "On compounds with a large volume per atom in our tests, it missed measured formation enthalpies by 0.06 eV per atom and volumes by 1.7% on average. Its competing phases and elements may have used any of our builds. Put on one zero, their energies agreed within 0.13 meV per atom in nine of ten, but about one magnetic run in fifty ended in another state."}}, "run_times": {"relaxation_and_ground_state": ["The learned potential PET-MAD, first guess at the structure, which DFT may not use (10 atoms): 13 s on 4 vCPUs (AMD EPYC).", "r²SCAN+rVV10 single point, 3 runs (10 atoms): from 14 s (80 k-points, light settings) to 31 s (36 k-points, spin-polarised) on 4 vCPUs (Intel Xeon), summing to 75 s.", "r²SCAN+rVV10 single point, 3 runs (10 atoms): from 6 s (80 k-points, spin-polarised, light settings) to 8 s (405 k-points) on 16 vCPUs (AMD EPYC), summing to 20 s.", "r²SCAN+rVV10 relaxation, 5 runs (10 atoms, spin-polarised): from 28 s (60 k-points, 2 steps) to 56 s (60 k-points, 5 steps) on 16 vCPUs (Intel Xeon), summing to 3.4 min.", "r²SCAN+rVV10 single point with band energies (10 atoms, 160 k-points, bands at 225 k-points): 10 s on 16 vCPUs (AMD EPYC).", "Together these used 67 vCPU-minutes."]}}